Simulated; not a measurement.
{"formula": "SmScO3", "space_group": "Pnma", "property": "the elastic constants, and the bulk, shear and Young's moduli", "method": {"name": "small strains, starting from the crystal as relaxed in rev-vdW-DF2", "program": "VASP 6.6.1", "run_in": "rev-vdW-DF2", "as_run": ["VASP strained the relaxed crystal, in rev-vdW-DF2."], "in_general": "The cell is strained slightly along each independent direction, its atoms are relaxed, and the elastic constants are read from the stresses, in the ground state's own method and magnetic order. The moduli are Hill's means for a dense polycrystal at 0 K. They say how a perfect crystal gives at first, and nothing of when it yields or breaks. Our DFT code, VASP or ABINIT gives the forces and stresses, and our own scripts fit the constants to them. Outside our DFT code they also relax the atoms, and they correct VASP's stress for its cutoff.", "caveats": ["Our PAW files hold the 4f electrons of Sm in the core, as those of a trivalent ion, so its 4f moments and levels are left out unless a method treats that shell by name."]}, "notes": ["VASP strained the relaxed crystal, in rev-vdW-DF2."], "structure": {"cell": {"a": 5.78, "b": 7.962, "c": 5.515}, "sites": [["Sm", "4c", 0.0607, 0.25, 0.4827], ["Sc", "4a", 0, 0, 0], ["O", "4c", 0.4546, 0.25, 0.6164], ["O", "8d", 0.1971, 0.5609, 0.6949]], "relaxed_in": "rev-vdW-DF2", "starting_structure": "a measured one from the Crystallography Open Database"}, "values": {"bulk_modulus_in_GPa": 171, "shear_modulus_in_GPa": 86, "Young's_modulus_in_GPa": 221}, "notes_on_the_results": {"notes": ["Elastic constants in GPa (atoms relaxed under strains of about 1%, x along a and y in the plane of a and b): C₁₁ = 301, C₁₂ = 116, C₁₃ = 128, C₂₂ = 251, C₂₃ = 111, C₃₃ = 283, C₄₄ = 84.8, C₅₅ = 83.3, C₆₆ = 104.", "A polycrystal, by Hill's mean: bulk modulus 171 GPa, shear modulus 86.0 GPa, Young's modulus 221 GPa, Poisson's ratio 0.28."]}, "run_times": {"this_calculation": ["The learned potential PET-OMat, finite-difference Hessian to precondition DFT's relaxation, 7 runs (20 atoms): 10 to 12 s each on 4 vCPUs (Intel Xeon), summing to 80 s.", "VASP, rev-vdW-DF2 relaxation in a fixed cell for the elastic constants, 7 runs (20 atoms, 72 k-points): from 1.7 min (2 steps) to 4.5 min (3 steps) on 32 vCPUs, summing to 26 min.", "Together these used 14 vCPU-hours."]}}